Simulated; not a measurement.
{"formula": "Fe2MnGe", "space_group": "P4/mmm", "property": "magnetic ground state among collinear orders", "method": {"name": "r²SCAN", "program": "dft", "known_error": "On metals of V to Ni other than oxides and halides in our tests, it told rightly whether a magnet has a net moment or is an antiferromagnet in 82 of 96, made strong magnets' net moments 14% too large on average, and gave moments to 13 of 22 that have no magnetic order. Its competing phases and elements may have used any of our builds. Put on one zero, their energies agreed within 0.13 meV per atom in nine of ten, but about one magnetic run in fifty ended in another state."}, "notes": ["The moments are spins alone, and a site's is that within a sphere whose radius is about 0.4 of its atom's shortest bond.", "Moments that are too large can reverse the polarisation's sign, as they do in iron.", "r²SCAN puts the magnetic metals Cr, Fe and Co too low in energy beside many of their compounds, so one that has been made can seem unstable, most of all where that element is among its competing phases.", "In our tests r²SCAN made most magnetic metals' net moments too large, a few by over half. A weak moment can be several times too large, and even a large one may not be real."], "caution": "Some of these results are doubtful; see the notes after them.", "values": {"magnetic_order": "ferromagnetic", "kind_of_order_is_decided_in_this_method": true, "net_moment_μB_per_formula_unit": 7.41, "magnetisation_T": 1.76, "site_moments_μB": {"Fe": 2.48, "Mn": 2.84, "Ge": -0.19}, "spin_polarisation_at_fermi_level_percent": -24, "list_of_orders": [{"order": "parallel spins", "energy_meV_per_magnetic_atom": 0}, {"order": "spins opposed in none of the Fe–Fe pairs at 2.55 Å, half of the Fe–Mn pairs at 2.61 Å and all of the Fe–Fe pairs at 3.78 Å", "energy_meV_per_magnetic_atom": 55}, {"order": "Fe opposed to Mn (spins opposed in none of the Fe–Fe pairs at 2.55 Å, all of the Fe–Mn pairs at 2.61 Å and none of the Fe–Fe pairs at 3.78 Å)", "energy_meV_per_magnetic_atom": 123}, {"order": "spins opposed in all of the Fe–Fe pairs at 2.55 Å, half of the Fe–Mn pairs at 2.61 Å and none of the Fe–Fe pairs at 3.78 Å", "energy_meV_per_magnetic_atom": 232}]}, "measured": ["Measured on Fe2MnGe (alloy, P63/mmc): saturation moment per atom 1.375 μB (saturation magnetization).", "Measured on Fe2MnGe (hexagonal DO19, P63/mmc): saturation moment per atom 1.255 μB (5 K, vibrating sample magnetometry).", "Measured on Fe2MnGe (hexagonal DO19, P63/mmc): saturation moment per atom 1.212 μB (5 K, vibrating sample magnetometry)."], "structure": {"cell": {"a": 3.604, "c": 3.781}, "sites": [["Fe", "2e", 0, 0.5, 0.5], ["Mn", "1a", 0, 0, 0], ["Ge", "1c", 0.5, 0.5, 0]], "relaxed_in": "r²SCAN", "starting_structure": "a calculated one from the Alexandria database"}, "ground_state": {"method": "r²SCAN", "program": "dft", "energy_above_hull_meV_per_atom": 34}, "notes_on_the_results": {"notes": ["By their coarse meshes of k-points, the list's energies can be several meV off.", "The polarisation is averaged over about 0.1 eV, and is negative since it favours the minority spin.", "This is the lowest state found from ten collinear starts. The list's distances and energies, per Fe or Mn atom, are from rougher runs with fewer k-points, on the structure relaxed from parallel spins. With the two compared states relaxed and with the full k-points, the best other state lies 45 meV per Fe or Mn atom higher. The list leaves out further states, from +137 up."]}}